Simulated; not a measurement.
{"formula": "BaPt2Al9", "space_group": "I4_1/amd", "property": "orbital make-up of the electronic states", "method": {"name": "r²SCAN, with Löwdin's projections of the states", "program": "our DFT code", "known_error": "In our tests on 61 crystals, our DFT code and VASP agreed within 0.05 eV on a centre and 1 point on a share nine times in ten, but another choice of orbitals often changes a share by 10 to 60% of itself, and typically moves a centre by 0.1 eV, or by 0.3 for an early metal's d and 0.7 for a metal's p."}, "notes": ["Our DFT code projects the states on free atoms' orbitals, made orthogonal by Löwdin's method, and our own script averages over energy, so counts and shares are approximate.", "A shell's centre is the mean energy of the middle 80% of its filled states, over all its element's atoms, and its marks are the means around their 10% and 90% points. Its count includes its share of the bonds, so a formally empty shell has one too.", "Energies are from the Fermi level, and states are counted down to −12 eV, or −17 for Ba 5p and Al 3p. A shell may have gaps between its marks, so its centre is a mean and needn't be a level. Weight in a distant band can pull a mark far out, and the centre too.", "Densities of states are of both spins, and are converged to about 5%, except beside narrow peaks and in dips. Those at the Fermi level are averaged over about 0.1 eV, so beside a steep edge they take in its tail.", "The rest of the states lies in shells that aren't named, such as most elements' outer s, or in no orbital, as between the atoms. Most metals' empty p shells aren't projected on, so their neighbours' counts and shares take in part of that weight.", "The empty d shell of Ba is projected on for the shares, and not for the counts.", "The d shell of Ba is wide enough to take in part of the neighbours' states, so its weight at the Fermi level can be too high.", "These states are calculated without spin–orbit coupling, which would split Ba 5p and Pt 5d."], "values": {"filled_shells": {"Ba 5p": {"electrons_per_atom": 5.9, "centre_eV": -13.63, "lower_mark_eV": -13.7, "upper_mark_eV": -11.2}, "Pt 5d": {"electrons_per_atom": 9.0, "centre_eV": -4.85, "lower_mark_eV": -6.6, "upper_mark_eV": -2.8}, "Al 3p": {"electrons_per_atom": 2.3, "centre_eV": -4.28, "lower_mark_eV": -9.0, "upper_mark_eV": -0.9}}, "states_at_the_fermi_level_per_eV_per_atom": 0.34, "mean_states_per_eV_per_atom_in_ranges_from_the_fermi_level": {"−1.5 to 0 eV": 0.3, "−0.3 to 0 eV": 0.28, "0 to 0.3 eV": 0.32, "0 to 1.5 eV": 0.37}, "shares_at_the_fermi_level_percent": {"Al 3p": 53, "Ba 5d": 10, "Pt 5d": 8, "the rest": 29}, "states_at_the_fermi_level_per_eV_per_atom_of_its_element": {"Ba 5d": 0.41, "Pt 5d": 0.16, "Al 3p": 0.24}}, "structure": {"origin_choice": 2, "cell": {"a": 10.737, "c": 7.376}, "sites": [["Ba", "4a", 0, 0.75, 0.125], ["Pt", "8d", 0, 0, 0.5], ["Al", "4b", 0, 0.25, 0.375], ["Al", "32i", 0.1234, 0.0472, 0.1887]], "relaxed_in": "r²SCAN", "starting_structure": "a calculated one from the Alexandria database"}, "ground_state": {"method": "r²SCAN", "program": "our DFT code", "energy_above_hull_meV_per_atom": 57, "magnetic_order": "none"}, "notes_on_the_results": {"notes": ["Within 1.5 eV of the Fermi level the density of states, per eV and atom and averaged over about 0.1 eV, is highest (0.52) at the upper end of that range. Within 1.5 eV of the Fermi level it is lowest (0.23) at −0.90 eV."]}, "run_times": {"this_property": ["Our DFT code, r²SCAN single point with density of states, 2 runs (24 atoms, 6×6×6 k-mesh, 11×11×11 k-mesh for the density of states): 40 to 44 s each on 16 vCPUs (AMD EPYC).", "Of these, the runs added for the analysis of the shells (methods run: r²SCAN) used 12 vCPU-minutes.", "Of these, the runs added for the analysis of the Fermi level (methods run: r²SCAN) used 11 vCPU-minutes.", "A calculation may also rest on runs that weren't added for it."]}}